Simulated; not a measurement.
{"formula": "K2Na(NH2)3", "space_group": "P4_2/m", "property": "phonon spectrum", "method": {"name": "harmonic phonons by finite displacements in r²SCAN", "program": "The DFT code for the forces and phonopy 4.13 for the interpolation, with our own scripts for the force constants and sums", "known_error": "In our tests of r²SCAN on insulators without moments, the highest optical frequency at Γ, without any longitudinal shift, was typically 1.3% from the measured one (91 crystals) and the entropy at 298 K 1.2% (62), with nine in ten within about 6 and 4%, but one soft polar mode was 30% too low."}, "notes": ["The force constants are from frozen waves at 6 distinct wavevectors, on a superlattice that is at least 13 Å across.", "The LO–TO splitting is from Born charges and ε∞ found by perturbation theory with r²SCAN.", "The sums over the modes are given whether or not the crystal survives to each temperature, and leave out anharmonicity and thermal expansion.", "An instability between the calculated wavevectors could be missed, as could a weak one to a uniform strain.", "The Debye temperature is that of a Debye spectrum with the same mean frequency, and can lie far from the usual one, which rests on the sound waves.", "The dispersion's lines are in the reciprocal axes of the conventional cell, and run from Γ up to the wave that doubles the primitive cell. A point with * is interpolated, which is least sure for the lowest branches, and can make a real mode imaginary. At ζ = 0 the longitudinal modes have their shift for that direction. Only the lowest and the highest modes are listed, and … stands for the rest.", "The remaining notes are on the crystal's structure and ground state.", "The gap in r²SCAN is typically 20 to 30% too narrow, by our tests."], "structure": {"cell": {"a": 6.995, "c": 12.298}, "sites": [["K", "2a", 0, 0, 0], ["K", "2f", 0.5, 0.5, 0.25], ["K", "4i", 0, 0.5, 0.152], ["Na", "4j", 0.3647, 0.3287, 0], ["N", "4j", 0.2749, 0.6599, 0], ["N", "8k", 0.1894, 0.7324, 0.3356], ["H", "8k", 0.0611, 0.668, 0.3521], ["H", "8k", 0.1512, 0.8344, 0.2802], ["H", "8k", 0.2501, 0.2927, 0.4351]], "relaxed_in": "r²SCAN", "starting_structure": "a measured one from the Crystallography Open Database"}, "values": {"has_imaginary_modes": false, "highest_frequency_cm-1": 3456, "optical_frequencies_at_gamma_cm-1": [61, 61, 61, 62, 62, 74, 81, 81, 84, 85, 85, 96, 96, 104, 104, 108, 108, 112, 115, 117, 117, 117, 118, 130, 130, 130, 131, 131, 133, 143, 143, 146, 146, 147, 153, 153, 155, 160, 160, 165, 168, 168, 173, 180, 180, 187, 187, 190, 202, 207, 214, 214, 215, 227, 227, 231, 238, 254, 254, 272, 272, 273, 273, 276, 276, 291, 293, 294, 301, 312, 314, 314, 326, 326, 331, 340, 348, 354, 354, 360, 379, 384, 390, 413, 413, 418, 418, 456, 456, 481, 481, 488, 488, 516, 519, 522, 522, 534, 534, 542, 543, 562, 562, 565, 571, 1525, 1527, 1542, 1542, 1543, 1543, 1548, 1548, 1549, 1550, 1570, 1577, 3356, 3356, 3356, 3357, 3368, 3368, 3369, 3369, 3369, 3370, 3370, 3370, 3438, 3438, 3438, 3439, 3453, 3453, 3453, 3453, 3453, 3453, 3456, 3456], "frequencies_at_zone_boundary_cm-1": {"Z": [29, 29, 37, 37, 52, 52, 71, 71, 77, 77, 80, 80, 90, 90, 96, 96, 101, 101, 112, 112, 115, 115, 116, 116, 121, 121, 129, 129, 132, 132, 133, 133, 140, 140, 147, 147, 152, 152, 153, 153, 167, 167, 169, 169, 175, 175, 180, 180, 187, 187, 205, 205, 209, 209, 214, 214, 227, 227, 235, 235, 252, 252, 272, 272, 272, 272, 279, 279, 293, 293, 305, 305, 314, 314, 323, 323, 334, 334, 347, 347, 356, 356, 382, 382, 387, 387, 408, 408, 423, 423, 456, 456, 480, 480, 491, 491, 522, 522, 529, 529, 534, 534, 535, 535, 559, 559, 576, 576, 1526, 1526, 1543, 1543, 1543, 1543, 1548, 1548, 1549, 1549, 1574, 1574, 3356, 3356, 3356, 3356, 3368, 3368, 3369, 3369, 3370, 3370, 3370, 3370, 3438, 3438, 3439, 3439, 3453, 3453, 3453, 3453, 3453, 3453, 3456, 3456], "M": [31, 59, 60, 60, 66, 68, 72, 74, 77, 77, 79, 79, 80, 88, 92, 95, 95, 99, 99, 112, 113, 116, 116, 117, 117, 117, 121, 125, 134, 134, 136, 136, 143, 145, 147, 147, 148, 150, 152, 163, 164, 164, 165, 169, 169, 171, 180, 182, 184, 190, 190, 190, 195, 195, 202, 217, 230, 232, 249, 249, 252, 258, 262, 262, 275, 286, 288, 288, 292, 292, 293, 296, 296, 298, 308, 308, 331, 331, 348, 360, 363, 366, 366, 382, 384, 395, 421, 421, 425, 425, 449, 462, 471, 479, 488, 494, 494, 502, 526, 526, 548, 553, 553, 564, 564, 565, 565, 573, 1518, 1519, 1541, 1541, 1546, 1549, 1551, 1551, 1563, 1563, 1564, 1566, 3356, 3356, 3357, 3357, 3368, 3369, 3369, 3370, 3370, 3370, 3370, 3370, 3438, 3438, 3438, 3438, 3451, 3451, 3454, 3454, 3454, 3454, 3454, 3455], "A": [46, 46, 58, 58, 65, 65, 74, 74, 78, 78, 80, 80, 80, 80, 96, 96, 101, 101, 106, 106, 113, 113, 115, 115, 117, 117, 121, 121, 133, 133, 137, 137, 144, 144, 146, 146, 151, 151, 159, 159, 165, 165, 168, 168, 169, 169, 180, 180, 185, 185, 191, 191, 193, 193, 210, 210, 231, 231, 252, 252, 257, 257, 258, 258, 278, 278, 283, 283, 291, 291, 297, 297, 302, 302, 309, 309, 334, 334, 357, 357, 366, 366, 372, 372, 387, 387, 413, 413, 432, 432, 454, 454, 479, 479, 494, 494, 495, 495, 527, 527, 546, 546, 561, 561, 566, 566, 567, 567, 1518, 1518, 1541, 1541, 1547, 1547, 1552, 1552, 1562, 1562, 1565, 1565, 3356, 3356, 3357, 3357, 3368, 3368, 3369, 3369, 3370, 3370, 3370, 3370, 3438, 3438, 3438, 3438, 3451, 3451, 3454, 3454, 3454, 3454, 3454, 3454], "R": [47, 51, 54, 56, 58, 61, 66, 68, 75, 84, 85, 89, 90, 96, 99, 99, 100, 101, 101, 105, 109, 113, 114, 114, 117, 118, 119, 125, 127, 132, 134, 136, 137, 142, 143, 146, 147, 149, 158, 159, 164, 166, 166, 175, 175, 176, 182, 182, 187, 192, 194, 195, 200, 203, 205, 214, 226, 229, 236, 253, 261, 262, 263, 270, 271, 273, 285, 286, 289, 291, 292, 300, 302, 305, 309, 334, 341, 344, 347, 349, 359, 365, 367, 372, 383, 388, 408, 411, 425, 435, 462, 464, 478, 483, 488, 500, 504, 508, 517, 527, 531, 543, 544, 550, 561, 564, 570, 573, 1522, 1522, 1542, 1542, 1544, 1546, 1547, 1550, 1551, 1561, 1568, 1572, 3356, 3356, 3357, 3357, 3368, 3369, 3369, 3369, 3370, 3370, 3370, 3370, 3438, 3438, 3439, 3439, 3452, 3452, 3453, 3453, 3454, 3455, 3455, 3455], "X": [49, 50, 51, 54, 56, 61, 67, 73, 74, 77, 90, 92, 92, 92, 97, 98, 99, 103, 104, 105, 106, 109, 112, 113, 121, 121, 123, 124, 124, 133, 133, 135, 137, 141, 144, 146, 147, 152, 155, 157, 160, 163, 169, 171, 176, 177, 180, 185, 188, 192, 194, 196, 200, 205, 208, 214, 226, 229, 237, 254, 257, 266, 267, 268, 273, 275, 279, 288, 291, 292, 294, 296, 300, 304, 307, 324, 342, 345, 350, 354, 356, 363, 369, 376, 382, 392, 410, 413, 424, 430, 460, 462, 477, 481, 489, 502, 503, 506, 516, 527, 532, 534, 556, 557, 558, 559, 568, 573, 1520, 1523, 1542, 1542, 1544, 1546, 1548, 1550, 1552, 1561, 1567, 1573, 3356, 3356, 3356, 3357, 3368, 3369, 3369, 3369, 3369, 3370, 3370, 3370, 3438, 3438, 3439, 3439, 3452, 3452, 3453, 3453, 3454, 3454, 3455, 3455]}, "dispersion_cm-1": {"(ζ, 0, 0)": {"ζ = 0": [0, 0, 0, 61, 61, 61, 62, 62, 74, 81, 81, 84, 85, 85, 96, 97, 104, 104, 108, 109, 112, "…", 3453, 3453, 3453, 3453, 3456, 3456], "ζ = 1/4*": [28, 29, 50, 56, 58, 64, 66, 67, 73, 74, 78, 84, 90, 91, 95, "…", 3453, 3453, 3454, 3454, 3455, 3455], "ζ = 1/2": [49, 50, 51, 54, 56, 61, 67, 73, 74, 77, 90, 92, 92, 92, 97, "…", 3453, 3454, 3454, 3455, 3455]}, "(ζ, ζ, 0)": {"ζ = 0": [0, 0, 0, 61, 61, 61, 62, 62, 74, 81, 81, 84, 85, 85, 96, 97, 104, 104, 108, 109, 112, "…", 3453, 3453, 3453, 3453, 3456, 3456], "ζ = 1/4*": [39, 40, 47, 60, 63, 64, 65, 73, 75, 75, 81, 83, 89, 89, 95, "…", 3454, 3454, 3454, 3455, 3455], "ζ = 1/2": [31, 59, 60, 60, 66, 68, 72, 74, 77, 77, 79, 79, 80, 88, 92, 95, 95, 99, 99, 112, "…", 3451, 3451, 3454, 3454, 3454, 3454, 3454, 3455]}, "(0, 0, ζ)": {"ζ = 0": [0, 0, 0, 61, 61, 62, 62, 69, 74, 81, 81, 84, 85, 90, 96, 96, 104, 104, 108, 108, 112, 115, 117, 117, "…", 3453, 3453, 3453, 3453, 3456, 3456], "ζ = 1/4*": [16, 16, 27, 48, 48, 69, 70, 72, 72, 77, 81, 81, 87, 90, 96, 96, 102, 102, 111, 111, 114, 116, "…", 3453, 3453, 3453, 3453, 3456, 3456], "ζ = 1/2": [29, 29, 37, 37, 52, 52, 71, 71, 77, 77, 80, 80, 90, 90, 96, 96, 101, 101, 112, 112, 115, 115, 116, 116, 121, 121, 129, 129, 132, 132, "…", 3439, 3439, 3453, 3453, 3453, 3453, 3453, 3453, 3456, 3456]}}, "density_of_states": {"bin_width_cm-1": 200, "percent_of_modes": [36, 23, 15, 0, 0, 0, 0, 8, 0, 0, 0, 0, 0, 0, 0, 0, 8, 8]}, "mean_frequency_cm-1": 887, "mean_frequency_by_element_cm-1": {"K": 111, "Na": 198, "N": 368, "H": 1520}, "debye_temperature_of_the_mean_frequency_K": 1701, "widest_gap_cm-1": 1779, "branch_groups": [{"branches": 56, "range_cm-1": [0, 217], "kinetic_energy_percent": {"K": 42, "N": 39, "Na": 12}}, {"branches": 30, "range_cm-1": [225, 395], "kinetic_energy_percent": {"H": 46, "N": 36, "Na": 16}}, {"branches": 4, "range_cm-1": [407, 435], "kinetic_energy_percent": {"H": 92}}, {"branches": 2, "range_cm-1": [449, 464], "kinetic_energy_percent": {"H": 97}}, {"branches": 16, "range_cm-1": [471, 580], "kinetic_energy_percent": {"H": 95}}, {"branches": 2, "range_cm-1": [1518, 1527], "kinetic_energy_percent": {"H": 92}}, {"branches": 10, "range_cm-1": [1541, 1577], "kinetic_energy_percent": {"H": 92}}, {"branches": 4, "range_cm-1": [3356, 3357], "kinetic_energy_percent": {"H": 96}}, {"branches": 8, "range_cm-1": [3368, 3370], "kinetic_energy_percent": {"H": 95}}, {"branches": 4, "range_cm-1": [3438, 3439], "kinetic_energy_percent": {"H": 92}}, {"branches": 8, "range_cm-1": [3451, 3456], "kinetic_energy_percent": {"H": 92}}], "zero_point_energy_meV_per_atom": 164.9, "vibrational_free_energy_meV_per_atom": {"50 K": 165, "100 K": 162, "200 K": 152, "298 K": 134, "600 K": 49, "1000 K": -108}, "vibrational_entropy_J_per_K_mol_atoms": {"50 K": 2.0, "100 K": 6.3, "200 K": 14.3, "298 K": 20.3, "600 K": 32.6, "1000 K": 42.6}, "isochoric_heat_capacity_J_per_K_mol_atoms": {"50 K": 4.0, "100 K": 8.8, "200 K": 13.9, "298 K": 16.2, "600 K": 18.8, "1000 K": 20.6}, "isochoric_specific_heat_at_298_K_J_per_g_K": 1.3, "mean_on_site_force_constant_N_per_m": {"K": 36, "Na": 66, "N": 484, "H": 243}, "rms_displacement_along_one_axis_at_298_K_Å": {"K": 0.167, "Na": 0.152, "N": 0.166, "H": 0.249}, "rms_displacement_along_one_axis_at_0_K_Å": {"K": 0.069, "Na": 0.071, "N": 0.084, "H": 0.173}, "rms_displacement_by_axis_at_298_K_Å": {"K": {"c": 0.184, "perpendicular to c": 0.158}, "Na": {"c": 0.155, "perpendicular to c": 0.15}, "N": {"c": 0.175, "perpendicular to c": 0.162}, "H": {"c": 0.25, "perpendicular to c": 0.249}}}, "ground_state": {"method": "r²SCAN", "program": "dft", "energy_above_hull_meV_per_atom": 0, "magnetic_order": "none"}, "notes_on_the_results": {"notes": ["The optical frequencies at Γ are without the shift of the longitudinal modes, which takes none above the highest.", "The zone's boundary is listed only where a wave doubles the cell. The softest mode there has 55% of its kinetic energy on K, 27% on N and 13% on Na, and moves the atoms mostly perpendicular to c. K moves furthest."]}, "run_times": {"this_property": ["r²SCAN single point, 176 runs: from 11 s (48 atoms, 32 k-points) to 42 s (96 atoms, 16 k-points) on 16 vCPUs (AMD EPYC), summing to 67 min.", "r²SCAN DFPT permittivity and Born charges with their ground state (48 atoms, 36 k-points, further k-points of its own for the field's response): 27 s on 16 vCPUs (AMD EPYC).", "phonopy, phonon spectrum and thermal properties from given force constants (48 atoms): 11 s on 4 vCPUs (AMD EPYC).", "phonopy, phonon density of states from given force constants (48 atoms): 4 s on 4 vCPUs (AMD EPYC).", "phonopy, phonon dispersion from given force constants (48 atoms): 3 s on 4 vCPUs (AMD EPYC).", "Together these used 18 vCPU-hours."]}}